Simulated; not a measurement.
{"formula": "Hf6P2S", "space_group": "C2/m", "property": "orbital make-up of the electronic states", "method": {"name": "r²SCAN, with Löwdin's projections of the states", "program": "our DFT code", "known_error": "In our tests on 61 crystals, our DFT code and VASP agreed within 0.05 eV on a centre and 1 point on a share nine times in ten, but another choice of orbitals often changes a share by 10 to 60% of itself, and typically moves a centre by 0.1 eV, or by 0.3 for an early metal's d and 0.7 for a metal's p."}, "notes": ["Our DFT code projects the states on free atoms' orbitals, made orthogonal by Löwdin's method, and our own script averages over energy, so counts and shares are approximate.", "A shell's centre is the mean energy of the middle 80% of its filled states, over all its element's atoms, and its marks are the means around their 10% and 90% points. Its count includes its share of the bonds, so a formally empty shell has one too.", "Energies are from the Fermi level, and states are counted down to −17 eV. A shell may have gaps between its marks, so its centre is a mean and needn't be a level. Weight in a distant band can pull a mark far out, and the centre too.", "Densities of states are of both spins, and are converged to about 5%, except beside narrow peaks and in dips. Those at the Fermi level are averaged over about 0.1 eV, so beside a steep edge they take in its tail.", "The rest of the states lies in shells that aren't named, such as most elements' outer s, or in no orbital, as between the atoms. Most metals' empty p shells aren't projected on, so their neighbours' counts and shares take in part of that weight.", "These states are calculated without spin–orbit coupling, which would split Hf 5d."], "structure": {"cell": {"a": 11.465, "b": 3.488, "c": 8.332, "beta": 91.24}, "sites": [["Hf", "4i", 0.0626, 0, 0.7176], ["Hf", "4i", 0.349, 0, 0.9397], ["Hf", "4i", 0.3539, 0, 0.5649], ["P", "4i", 0.2632, 0, 0.2534], ["S", "2a", 0, 0, 0]], "relaxed_in": "r²SCAN", "starting_structure": "a calculated one from the Alexandria database"}, "values": {"filled_shells": {"Hf 5d": {"electrons_per_atom": 3.2, "centre_eV": -2.32, "lower_mark_eV": -7.4, "upper_mark_eV": -0.4}, "P 3p": {"electrons_per_atom": 3.7, "centre_eV": -4.4, "lower_mark_eV": -6.0, "upper_mark_eV": -2.3}, "S 3p": {"electrons_per_atom": 4.3, "centre_eV": -6.42, "lower_mark_eV": -7.5, "upper_mark_eV": -4.2}}, "states_at_the_fermi_level_per_eV_per_atom": 0.56, "mean_states_per_eV_per_atom_in_ranges_from_the_fermi_level": {"−1.5 to 0 eV": 0.76, "−0.3 to 0 eV": 0.63, "0 to 0.3 eV": 0.44, "0 to 1.5 eV": 0.5}, "shares_at_the_fermi_level_percent": {"Hf 5d": 87, "P 3p": 3, "S 3p": 1, "the rest": 9}, "states_at_the_fermi_level_per_eV_per_atom_of_its_element": {"Hf 5d": 0.73, "P 3p": 0.079, "S 3p": 0.054}}, "ground_state": {"method": "r²SCAN", "program": "our DFT code", "energy_above_hull_meV_per_atom": 72, "magnetic_order": "none"}, "notes_on_the_results": {"notes": ["Within 1.5 eV of the Fermi level the density of states, per eV and atom and averaged over about 0.1 eV, is highest (0.95) at −0.90 eV. It stays above half of that from −2.12 to +0.08 eV, which reaches beyond those 1.5 eV. Within 1.5 eV of the Fermi level it is lowest (0.28) at +0.45 eV."]}, "run_times": {"this_property": ["Our DFT code, r²SCAN single point with density of states (9 atoms, 605 k-points, 3,200-point k-mesh for the density of states): 67 s on 16 vCPUs (AMD EPYC)."]}}